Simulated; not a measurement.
{"formula": "UMo5O16", "space_group": "P2", "property": "surface energy and band edges", "of": {"face": "(0 0 1)", "termination": "O, with O at 1.47 Å and Mo2O2 at 1.75 Å beneath it as cut"}, "method": {"name": "r²SCAN+U (U = 1 eV on uranium and 2.7 eV on Mo) on a slab", "program": "dft"}, "notes": ["The cut parts a slightly buckled plane of atoms, and a face that ends in the whole plane can have very different values.", "The cut breaks 6.7 Mo–O (1.97 Å) bonds per nm², for the two new faces together.", "In the slab, the orbitals that have a U started from the crystal's own filling. The free atoms were slightly shaken. The outer ions' other fillings weren't searched, and one may lie lower.", "The slab is bare and stoichiometric. A learned potential (PET-OMat) chose its cut and starting positions, from which r²SCAN+U relaxed it.", "The values leave out spin–orbit coupling.", "The remaining notes are on the crystal's structure and ground state.", "The ground state's moments on uranium are the spins alone, without the orbital moments that spin–orbit coupling brings. The real moments on uranium, and their order, may be quite different, or they may vanish.", "The gap in r²SCAN+U may be too narrow, but a U on Mo or W can also open a gap in a crystal that is really a metal.", "r²SCAN+U can choose the wrong magnetic order, or give one to a crystal that really has none."], "caution": "Some of these results are doubtful; see the notes after them.", "values": {"surface_energy_J_per_m2": null, "ionisation_energy_eV": null, "electron_affinity_eV": null}, "structure": {"cell": {"a": 7.201, "b": 4.122, "c": 9.889, "beta": 91.48}, "sites": [["U", "1a", 0, 0.002, 0], ["Mo", "1c", 0.5, 0.1079, 0], ["Mo", "2e", 0.2541, 0.1007, 0.3224], ["Mo", "2e", 0.2431, 0.9016, 0.6857], ["O", "1a", 0, 0.5019, 0], ["O", "1c", 0.5, 0.52, 0], ["O", "2e", 0.0062, 1.0015, 0.2472], ["O", "2e", 0.1905, 1.0106, 0.4948], ["O", "2e", 0.2525, 0.5141, 0.3173], ["O", "2e", 0.2407, 0.4908, 0.6813], ["O", "2e", 0.2876, 0.0204, 0.1213], ["O", "2e", 0.2873, -0.0001, 0.8774], ["O", "2e", 0.501, 0.0124, 0.3463]], "relaxed_in": "r²SCAN+U (U = 1 eV on uranium and 2.7 eV on Mo)", "starting_structure": "a measured one from the Crystallography Open Database", "slab": {"atoms": 88, "thickness_A": 19.8, "surface_cell": {"a": 7.2, "b": 8.24, "gamma": 90.0}}}, "ground_state": {"method": "r²SCAN+U", "program": "dft", "energy_above_hull_meV_per_atom": 0, "magnetic_order": "antiferromagnetic"}, "notes_on_the_results": {"notes": ["The slab, or the cell that it's set against, may not have kept the crystal's state of spins and orbitals. So its figures are unreliable, and none is given as a value."], "on_the_method": {"known_error": "None applies, since it gives no value."}}, "run_times": {"this_property": ["The learned potential PET-OMat, first guess at the structure, which DFT may not use (44 atoms): 11 s on 4 vCPUs (AMD EPYC).", "The learned potential PET-OMat, screening and relaxations of candidate slabs, 4 runs: from 2.1 min (at most 96 atoms, 1 face) to 13 min (at most 200 atoms, 8 faces) on 16 vCPUs (Intel Xeon), summing to 26 min.", "r²SCAN+U single point, with its SCF unconverged, 2 runs (6 k-points, spin-polarised, cell with vacuum): 74 min (132 atoms) and 4.0 h (220 atoms) on 32 vCPUs (Intel Xeon).", "r²SCAN+U single point, out of memory, 3 runs (spin-polarised, cell with vacuum): from 17 s (220 atoms, 24 k-points) to 70 s (132 atoms, 48 k-points) on 32 vCPUs (Intel Xeon), summing to 2.0 min.", "r²SCAN+U single point, 2 runs (6 k-points, spin-polarised, cell with vacuum): 3.6 h (220 atoms) and 19 h (132 atoms) on 32 vCPUs (Intel Xeon).", "r²SCAN+U single point, 4 runs (spin-polarised): from 64 s (44 atoms, 24 k-points) to 15 min (88 atoms, 9 k-points, cell with vacuum) on 16 vCPUs (Intel Xeon), summing to 19 min.", "r²SCAN+U relaxation in a fixed cell, 2 runs (spin-polarised): 41 min (44 atoms, 3×3×3 k-mesh, 12 steps) and 2.2 h (88 atoms, 6 k-points, cell with vacuum, 25 steps) on 16 vCPUs (Intel Xeon).", "r²SCAN+U single point with band energies (44 atoms, 15 k-points, bands at 1 k-point, spin-polarised): 47 s on 16 vCPUs (Intel Xeon).", "HSE06 single point with band energies, 2 runs (44 atoms, 15 k-points, bands at 4 k-points, spin-polarised): 10 to 19 min each on 32 vCPUs (Intel Xeon).", "PBEsol+U single point, 2 runs (44 atoms, 6 k-points, spin-polarised): 39 to 67 s each on 4 vCPUs (AMD EPYC).", "PBEsol+U search for the lowest filling of the orbitals (44 atoms, 6 k-points, spin-polarised, light settings): 14 min on 4 vCPUs (AMD EPYC).", "Together these used 968 vCPU-hours.", "These runs were for 3 cuts of its faces together."]}}